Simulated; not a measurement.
{"formula": "ScRuP", "space_group": "P-62m", "property": "vacancy", "of": {"defect": "Sc vacancy", "charge": 0}, "method": {"name": "r²SCAN supercell, relaxed in a fixed cell", "program": "dft", "known_error": "In 25 pure metals the vacancy's energy was 0.3 eV from the measured one on average and up to 1.1 eV off; no alloy or metallic compound was checked, and of magnetic compounds only two oxides, whose O vacancies were 0.3 and 0.9 eV too high."}, "notes": ["It is in a supercell of 54 atoms that repeats every 9.8 Å.", "In the compound the chemical potential of Sc is at most its element's, and wherever it is lower, the vacancy costs less by as much."], "structure": {"cell": {"a": 6.54, "c": 3.618}, "sites": [["Sc", "3f", 0.41, 0, 0], ["Ru", "3g", 0.7569, 0, 0.5], ["P", "1a", 0, 0, 0], ["P", "2d", "1/3", "2/3", 0.5]], "relaxed_in": "r²SCAN", "starting_structure": "a calculated one from the Materials Project"}, "values": {"formation_energy_with_its_atom_put_in_its_element_eV": 3.42, "the_same_with_no_atom_moved_eV": 3.79, "element_as": "hcp Sc (space group P6_3/mmc, ferromagnetic in r²SCAN, unlike the real metal; the moments lower that metal by about 40 meV per Sc atom)", "change_of_net_moment_muB": 0.0}, "ground_state": {"method": "r²SCAN", "program": "dft", "energy_above_hull_meV_per_atom": 0, "magnetic_order": "none"}, "notes_on_the_results": {"notes": ["Relaxing moves the nearest atoms: 5 P by 0.03 to 0.34 Å inwards; 6 Ru by 0.05 Å outwards on average.", "The vacancy is set against the supercell relaxed without it, which lies 0.02 eV under the undistorted crystal. A learned potential (PET-OMat) gave DFT its first guess, and found no other low minimum by pushing the atoms around this vacancy. From the undistorted crystal, DFT reached the same energy."]}, "run_times": {"this_property": ["The learned potential PET-OMat, relaxations of a supercell with a vacancy (53 atoms, 1 defect position): 30 s on 16 vCPUs (Intel Xeon).", "r²SCAN relaxation in a fixed cell, 3 runs (3×3×3 k-mesh): from 51 s (53 atoms, 5 steps) to 63 s (54 atoms, 7 steps) on 16 vCPUs (AMD EPYC), summing to 2.8 min.", "r²SCAN single point, 8 runs: from 27 s (9 atoms, 1,050 k-points) to 2.0 min (54 atoms, 175 k-points) on 16 vCPUs, summing to 9.3 min.", "r²SCAN single point (9 atoms, 162 k-points): 9 s on 4 vCPUs (AMD EPYC).", "Together these used 3.4 vCPU-hours.", "Its runs, timed or not, include those on the perfect crystal, but not any shared ones behind its element's energy."]}}